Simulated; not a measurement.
{"material": "amorphous Al₃O₃N", "defect": "interstitial Al", "method": "These results are calculated by density functional theory, in the hybrid HSE06 unless a key names another functional. The film is modelled by 6 periodic cells, with no surface, which were chosen from 12 for a low energy and a wide gap. First the learned potential PET-MAD-S 1.6 quenched them from the melt at about 60 K/ps, with springs to keep hot anions from pairing. r²SCAN then aged each by keeping whichever of over 100 local disturbances lowered it, and r²SCAN+rVV10 relaxed it to zero stress. Plain r²SCAN then relaxed its atoms once more. Each site is a random hollow of a cell. The film only relaxes about the defect, and isn't melted or annealed with it. The search can move the defect by a bond or more, and to another place at each charge. Our plane-wave PAW DFT code relaxed each charge at fixed volume and spin, first in r²SCAN (500 eV) from distorted starts and from the neighbouring charges' structures, and then in HSE06 (450 eV) from the best of those, at the k-point (¼, ¼, ¼), with Γ too for the band edges. Spin–orbit coupling and zero-point motion are left out. Charged cells have Kumagai and Oba's correction, and vertical levels that of Gake et al., both in our own code, with the film's dielectric constants from perturbation theory in r²SCAN, at Γ in one to three of its cells.", "known_error": "In our tests, mostly on vacancies, H and main-group guests in oxides and nitrides, a site's thermodynamic level in HSE06 moved by 0.05 eV in VASP at the same structures (root mean square), by 0.2 in a cell four times as large, and by 0.2 with 60% more starts, which moved a mean of six sites by 0.1. Most hardly moved, and a few by 1 eV or more. Those starts moved HSE06's vertical levels by 0.4 eV, and formation energies in both HSE06 and r²SCAN by 0.2, apart from two sites in Si₃N₄. Where we compared them, HSE06's gaps of such cells lay from about 1.5 eV under measured ones (SiO₂ and AlN) to about 1 over (Nb₂O₅), so whether a level near an edge is in a real film's gap isn't settled.", "check_against_measurements": "We found no measured level of an identified defect in an amorphous nitride. In HSE06, eleven vertical levels in amorphous oxides were 0.9 eV from measured absorption, photoemission and detrapping energies (root mean square), which misses our bar of 0.6, though an absorption also has the attraction that these leave out. The error in a change was 1.2 eV, against 2.1 for predicting none. HSE06's thermodynamic levels in two silicate glasses failed against redox potentials in melts: under 80% of pairs were in order, and changes were worse than predicting none. A melt compensates each charge and these cells don't, and the errors follow the defect's charge, by about 1 eV for each unit.", "definitions": "A level is the Fermi level at which two relaxed charges are equal in energy, whatever barrier lies between them. A vertical level keeps the atoms of its first charge, and has no attraction between electron and hole. Each method's edges are its own highest filled and lowest empty levels of the same cell with nothing added. They can be tail states, and they and the film's own traps can lie on the miscoordinated atoms that a fast quench leaves. U is the level at which a charge gains an electron less that at which it loses one. It is given only at sites where every carrier is on or beside the defect, so its mean needn't be the difference of the mean levels. A carrier counts as spread if under about half of it lies in a sphere of 15 atoms' volume. So small a cell can't hold a shallow, hydrogen-like state. A state with no unpaired electron is spin-restricted. Each method has its own state of each charge, which is the lowest that it found, except that one with a spread carrier has to be 0.7 eV lower to count, and one with a carrier trapped elsewhere 0.5 eV. Charges that weren't tried can be lower, as the film itself can trap further carriers. A bond is any contact within 0.45 Å of the covalent radii's sum that no third atom bridges at over 80°. Formation energies have the Fermi level at the method's own valence edge, and exchange atoms with fcc Al. They leave out what the glass itself gained, where undoing the defect shows a gain. An atom's spin or share is that in its Voronoi cell.", "charges_tried": ["+3", "+2", "+1"], "site": "2 of 6", "place_angstrom": [4.12, 2.38, 3.76], "the_host_cells_atoms_by_number_of_bonds_in_r2scan": {"Al": {"4": 33, "5": 14, "6": 1}, "N": {"4": 16}, "O": {"2": 1, "3": 46, "4": 1}}, "structure_before_relaxing_made_from_the_r2scan_host": {"lattice_angstrom": [[10.83, -0.021, -0.147], [-0.018, 10.621, 0.015], [-0.146, 0.015, 10.441]], "positions_angstrom": {"Al1": [10.69, 5.09, 6.1], "Al2": [5.33, 10.4, 3.78], "Al3": [3.83, 0.73, 1.38], "Al4": [0.95, 2.64, 6.53], "Al5": [10.08, 8.61, 6.7], "Al6": [8.13, 3.46, 7.27], "Al7": [7.91, 5.09, 4.01], "Al8": [6.47, 2.72, 2.48], "Al9": [2.58, 6.71, 5.22], "Al10": [0.28, -0.1, 8.35], "Al11": [0.52, 5.83, 0.44], "Al12": [1.4, 1.16, 0.45], "Al13": [2.4, 9.8, 6.02], "Al14": [5.52, 9.74, 6.76], "Al15": [6.26, 5.84, 8.37], "Al16": [10.57, 10.01, 4.4], "Al17": [7.61, 9.39, 5.25], "Al18": [5.13, 4.28, 5.08], "Al19": [6.81, 8.02, 2.64], "Al20": [9.78, 3.62, 1.84], "Al21": [5.9, 6.08, 0.78], "Al22": [2.0, 3.89, 9.03], "Al23": [5.61, 6.8, 5.37], "Al24": [7.56, 3.8, 10.16], "Al25": [9.07, 10.27, 0.11], "Al26": [6.55, 1.73, 5.51], "Al27": [9.34, 2.59, 4.32], "Al28": [3.84, 0.28, 8.81], "Al29": [3.45, 6.28, -0.08], "Al30": [4.07, 6.45, 3.14], "Al31": [4.03, 7.61, 7.81], "Al32": [8.48, 0.0, 2.88], "Al33": [1.47, 7.63, 7.89], "Al34": [8.14, 0.36, 7.85], "Al35": [9.42, 7.2, 4.07], "Al36": [9.36, 6.21, 8.26], "Al37": [2.45, 9.14, 3.05], "Al38": [1.61, 2.55, 3.37], "Al39": [6.6, 0.96, -0.03], "Al40": [2.16, 9.0, 0.1], "Al41": [8.26, 7.08, 0.03], "Al42": [3.68, 1.49, 5.9], "Al43": [1.11, 5.94, 3.24], "Al44": [5.14, 3.01, 8.13], "Al45": [5.31, 8.86, -0.07], "Al46": [10.78, 8.47, 1.59], "Al47": [10.2, 2.21, 9.25], "Al48": [3.98, 3.88, 2.24], "N49": [4.31, 5.56, 1.53], "N50": [4.08, 5.74, 4.91], "N51": [10.48, 0.5, 9.99], "N52": [4.77, 9.23, 8.45], "N53": [2.74, 0.24, 10.27], "N54": [6.61, 7.81, 0.82], "N55": [2.71, 8.03, 6.5], "N56": [2.49, 7.31, 3.38], "N57": [9.31, 8.7, 5.09], "N58": [7.06, 0.17, 6.4], "N59": [6.74, 4.03, 8.42], "N60": [4.36, 10.44, 5.41], "N61": [8.26, 3.55, 3.0], "N62": [5.06, 2.73, 6.18], "N63": [-0.16, 6.99, 7.38], "N64": [7.04, 9.61, 3.5], "O65": [1.22, 4.16, 7.43], "O66": [0.57, 9.86, 6.54], "O67": [10.7, 7.27, 2.91], "O68": [7.95, 6.73, 3.15], "O69": [5.43, 3.91, 3.37], "O70": [5.04, 6.16, 9.61], "O71": [2.9, 0.61, 7.28], "O72": [1.05, 7.47, 0.61], "O73": [1.55, 9.93, 4.37], "O74": [9.31, 0.78, 4.34], "O75": [8.66, 2.04, 8.21], "O76": [3.65, 3.57, 8.73], "O77": [5.44, 7.45, 3.58], "O78": [5.31, 1.39, 8.89], "O79": [1.87, 5.15, 10.28], "O80": [1.11, 5.73, 5.05], "O81": [7.54, -0.07, 9.43], "O82": [1.16, 2.73, -0.46], "O83": [10.95, 5.01, 1.82], "O84": [4.59, 2.29, 1.76], "O85": [6.26, 1.41, 3.76], "O86": [10.7, 2.56, 2.94], "O87": [9.31, 8.52, 0.47], "O88": [3.93, 10.11, 2.73], "O89": [5.23, 6.51, 7.14], "O90": [6.66, 5.3, 5.25], "O91": [7.48, 5.35, 0.52], "O92": [7.72, 6.85, 8.64], "O93": [2.14, 1.5, 2.04], "O94": [9.98, 9.72, 2.68], "O95": [10.52, 3.32, 5.43], "O96": [9.37, 5.64, 4.89], "O97": [2.41, 4.09, 3.03], "O98": [6.35, 8.34, 5.93], "O99": [9.41, 3.28, 0.08], "O100": [9.66, 6.06, 9.97], "O101": [9.35, 4.68, 7.42], "O102": [9.41, 9.77, 7.85], "O103": [1.44, 9.54, 1.67], "O104": [2.12, 2.13, 5.17], "O105": [2.76, 6.8, 8.72], "O106": [6.78, 2.63, 0.64], "O107": [5.39, 10.5, 0.67], "O108": [8.13, 0.56, 1.3], "O109": [7.92, 2.83, 5.64], "O110": [3.71, 8.1, 0.36], "O111": [0.3, 1.59, 7.77], "O112": [1.25, 9.09, 8.89], "Al113": [4.12, 2.38, 3.76]}}, "gap_in_hse06_ev": 4.77, "gap_in_r2scan_ev": 3.84, "levels": [{"charges": "+3/+2", "above_valence_edge_in_hse06_ev": 3.02, "below_conduction_edge_in_hse06_ev": 1.74, "above_valence_edge_in_r2scan_ev": 2.29}, {"charges": "+2/+1", "above_valence_edge_in_hse06_ev": 3.39, "below_conduction_edge_in_hse06_ev": 1.37, "above_valence_edge_in_r2scan_ev": 2.79}], "vertical_levels": [{"from_charge": "+2", "to_charge": "+3", "above_valence_edge_in_hse06_ev": 1.31, "below_conduction_edge_in_hse06_ev": 3.46}, {"from_charge": "+1", "to_charge": "+2", "above_valence_edge_in_hse06_ev": 1.82, "below_conduction_edge_in_hse06_ev": 2.94}], "u_by_charge_in_hse06_ev": {"+2": 0.37}, "states_in_hse06": [{"charge": "+3", "unpaired_electrons": 0, "lowest_of_the_charges_tried_at_fermi_levels": "below 3.02 eV", "formation_energy_in_r2scan_ev": -5.32, "correction_included_in_hse06_ev": 2.17, "bonds_of_the_added_Al": "O at 1.71, O at 1.79, O at 1.80, N at 1.87 Å", "Al_atoms_that_moved_over_1.2_angstrom_and_may_have_moved_the_defect": 2, "unpaired_electrons_tried_in_either_method": [0], "starts": {"HSE06": 1, "r²SCAN": 14}, "largest_force_ev_per_angstrom": 0.016, "relaxed_positions_of_atoms_that_moved_over_0.15_angstrom": {"Al2": [5.04, 9.59, 3.91], "Al5": [10.19, 8.66, 6.59], "Al8": [6.82, 2.94, 2.52], "Al9": [2.62, 6.56, 5.22], "Al11": [0.45, 5.65, 0.43], "Al13": [2.32, 9.43, 5.79], "Al16": [10.35, 10.04, 3.97], "Al18": [5.19, 4.23, 4.84], "Al21": [5.79, 6.25, 0.61], "Al24": [7.65, 3.9, 10.08], "Al25": [9.17, 10.27, 0.39], "Al26": [6.7, 1.7, 5.37], "Al29": [2.95, 6.51, 0.2], "Al31": [4.11, 7.42, 8.02], "Al32": [8.04, 0.32, 2.97], "Al37": [2.26, 9.1, 2.96], "Al39": [6.75, 0.86, 0.08], "Al40": [2.25, 9.18, 0.05], "Al42": [3.71, 1.42, 5.77], "Al44": [5.0, 2.81, 7.75], "Al46": [10.74, 8.34, 1.42], "Al48": [5.02, 2.92, -0.2], "N49": [4.25, 5.66, 1.43], "N50": [4.15, 5.7, 4.71], "N55": [2.81, 7.82, 6.54], "N60": [4.11, 10.23, 5.47], "N61": [8.41, 3.71, 3.0], "N62": [5.14, 2.68, 5.86], "O65": [1.46, 4.07, 7.43], "O66": [0.86, 9.7, 6.77], "O69": [5.39, 3.77, 3.13], "O70": [5.13, 6.52, 9.41], "O71": [3.57, 1.43, 7.53], "O72": [1.23, 7.18, 0.77], "O73": [1.3, 9.8, 4.29], "O76": [3.9, 3.66, 8.98], "O77": [5.28, 7.75, 3.51], "O78": [5.4, 1.57, 9.18], "O84": [4.16, 2.5, 1.22], "O85": [6.75, 1.54, 3.58], "O87": [9.37, 8.44, 0.29], "O88": [3.79, 10.04, 2.75], "O89": [5.22, 6.37, 7.06], "O90": [6.65, 5.29, 5.09], "O91": [7.36, 5.43, 0.38], "O93": [2.11, 1.38, 2.12], "O94": [9.71, 9.8, 2.32], "O103": [1.32, 9.47, 1.54], "O105": [2.68, 6.84, 8.88], "O106": [6.64, 2.83, 0.64], "O108": [8.06, 0.79, 1.3], "O110": [3.7, 8.22, 0.46], "O112": [1.15, 9.0, 9.06], "Al113": [3.87, 3.99, 2.18]}}, {"charge": "+2", "unpaired_electrons": 1, "carriers": "on or beside the defect", "lowest_of_the_charges_tried_at_fermi_levels": "above 3.02 eV and below 3.39 eV", "formation_energy_in_r2scan_ev": -3.03, "correction_included_in_hse06_ev": 1.04, "bonds_of_the_added_Al": "O at 1.72, O at 1.80, O at 1.82, N at 1.87 Å", "Al_atoms_that_moved_over_1.2_angstrom_and_may_have_moved_the_defect": 2, "atoms_with_most_spin": [{"atom": "Al48", "spin": 0.39, "from_the_added_atom_angstrom": 2.7, "bonds": "O at 1.77, O at 1.82, O at 1.92, O at 1.94 Å"}, {"atom": "Al21", "spin": 0.14, "from_the_added_atom_angstrom": 3.2, "bonds": "O at 1.75, O at 1.82, N at 1.86, N at 1.95 Å"}], "unpaired_electrons_tried_in_either_method": [1], "starts": {"HSE06": 1, "r²SCAN": 29}, "largest_force_ev_per_angstrom": 0.039, "relaxed_positions_of_atoms_that_moved_over_0.15_angstrom": {"Al2": [5.04, 9.6, 3.89], "Al8": [6.83, 2.93, 2.5], "Al9": [2.6, 6.56, 5.25], "Al11": [0.45, 5.65, 0.45], "Al13": [2.32, 9.42, 5.8], "Al16": [10.35, 10.04, 4.01], "Al18": [5.16, 4.23, 4.82], "Al21": [5.76, 6.07, 0.6], "Al25": [9.14, 10.27, 0.32], "Al26": [6.7, 1.71, 5.35], "Al28": [4.01, 0.37, 8.94], "Al29": [2.93, 6.55, 0.24], "Al30": [3.99, 6.6, 3.1], "Al31": [4.1, 7.42, 8.04], "Al32": [8.07, 0.27, 2.96], "Al37": [2.27, 9.16, 2.97], "Al39": [6.73, 0.89, 0.07], "Al40": [2.24, 9.22, 0.06], "Al42": [3.71, 1.4, 5.75], "Al43": [1.02, 6.09, 3.23], "Al44": [4.95, 2.77, 7.74], "Al46": [10.72, 8.38, 1.46], "Al48": [5.1, 3.2, -0.22], "N49": [4.16, 5.75, 1.49], "N50": [4.13, 5.71, 4.74], "N55": [2.8, 7.81, 6.57], "N60": [4.11, 10.21, 5.45], "N61": [8.42, 3.71, 3.01], "N62": [5.12, 2.67, 5.84], "O65": [1.39, 4.1, 7.41], "O66": [0.86, 9.69, 6.78], "O69": [5.42, 3.8, 3.11], "O70": [5.14, 6.57, 9.43], "O71": [3.61, 1.36, 7.51], "O72": [1.21, 7.17, 0.85], "O73": [1.3, 9.84, 4.3], "O76": [3.83, 3.64, 8.86], "O77": [5.25, 7.76, 3.55], "O78": [5.4, 1.65, 9.2], "O84": [4.22, 2.51, 1.16], "O85": [6.77, 1.53, 3.57], "O87": [9.35, 8.46, 0.3], "O89": [5.21, 6.37, 7.08], "O94": [9.72, 9.79, 2.38], "O103": [1.31, 9.49, 1.55], "O105": [2.67, 6.85, 8.91], "O110": [3.66, 8.25, 0.47], "O112": [1.11, 8.99, 9.09], "Al113": [3.91, 4.0, 2.12]}}, {"charge": "+1", "unpaired_electrons": 0, "carriers": "on or beside the defect", "lowest_of_the_charges_tried_at_fermi_levels": "above 3.39 eV", "formation_energy_in_r2scan_ev": -0.24, "correction_included_in_hse06_ev": 0.34, "bonds_of_the_added_Al": "O at 1.73, O at 1.82, O at 1.83, N at 1.87 Å", "Al_atoms_that_moved_over_1.2_angstrom_and_may_have_moved_the_defect": 2, "shortest_new_or_shortened_unbridged_contacts_between_the_films_cations": ["Al21–Al48 at 2.72 Å"], "other_minima": [{"uncorrected_energy_over_this_in_hse06_ev": 0.06, "unpaired_electrons": 0}], "unpaired_electrons_tried_in_either_method": [0, 2], "starts": {"HSE06": 2, "r²SCAN": 48}, "largest_force_ev_per_angstrom": 0.036, "relaxed_positions_of_atoms_that_moved_over_0.15_angstrom": {"Al2": [5.03, 9.6, 3.89], "Al8": [6.83, 2.93, 2.5], "Al9": [2.58, 6.57, 5.28], "Al11": [0.45, 5.65, 0.47], "Al13": [2.32, 9.41, 5.81], "Al16": [10.36, 10.04, 4.08], "Al18": [5.13, 4.24, 4.83], "Al21": [5.72, 5.85, 0.58], "Al26": [6.69, 1.72, 5.34], "Al28": [4.05, 0.37, 8.99], "Al29": [2.91, 6.57, 0.28], "Al30": [3.96, 6.63, 3.14], "Al31": [4.09, 7.43, 8.05], "Al32": [8.1, 0.22, 2.96], "Al37": [2.26, 9.19, 2.98], "Al39": [6.71, 0.88, 0.07], "Al40": [2.22, 9.25, 0.06], "Al42": [3.71, 1.39, 5.77], "Al43": [1.02, 6.12, 3.22], "Al44": [4.96, 2.76, 7.76], "Al48": [5.11, 3.32, -0.18], "N49": [4.1, 5.81, 1.55], "N50": [4.11, 5.72, 4.76], "N55": [2.78, 7.81, 6.59], "N56": [2.4, 7.44, 3.54], "N60": [4.1, 10.2, 5.45], "N61": [8.42, 3.71, 3.03], "N62": [5.12, 2.66, 5.84], "N64": [6.9, 9.59, 3.58], "O65": [1.38, 4.12, 7.4], "O66": [0.85, 9.7, 6.79], "O67": [10.57, 7.35, 2.93], "O68": [7.86, 6.8, 3.3], "O69": [5.43, 3.81, 3.13], "O70": [5.15, 6.66, 9.46], "O71": [3.65, 1.31, 7.52], "O72": [1.21, 7.15, 0.93], "O73": [1.31, 9.87, 4.33], "O76": [3.8, 3.62, 8.84], "O77": [5.24, 7.78, 3.58], "O78": [5.41, 1.68, 9.21], "O84": [4.24, 2.49, 1.17], "O85": [6.8, 1.52, 3.56], "O87": [9.35, 8.47, 0.32], "O89": [5.19, 6.36, 7.11], "O94": [9.72, 9.76, 2.47], "O97": [2.51, 3.96, 3.06], "O103": [1.29, 9.5, 1.56], "O105": [2.67, 6.86, 8.94], "O110": [3.63, 8.27, 0.47], "O112": [1.09, 8.99, 9.1], "Al113": [3.94, 4.03, 2.09]}}]}